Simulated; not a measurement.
{"series": "Capture at the levels of v_P in zinc-blende InP", "what_changes": "the charge", "about": "These values are gathered from the members' own records, and the series may have further members that aren't given here. A pair of members is compared in the methods that have both. The methods disagree on it if two put it in opposite orders, each by more than any stated margin, and it's otherwise too close to tell if one is within that margin. Signs are counted likewise. A percentage is null where the mean size is within the margin. Agreement between methods doesn't show that they're right.", "quantities": [{"quantity": "the level above the valence band, in eV", "methods_and_checks": ["DFT, in supercells of 120 to 224 sites, with the screened hybrid HSE06, r²SCAN with 1/ε∞ of exact exchange (DD-r²SCAN), the middle-range hybrid HISS and plain r²SCAN. Each has its own band edges and its own curves, along the line between the two charges' minima. A small v is a vacancy. HSE06's levels passed their lab check, missing 55 measured ones, mostly in Si, Ge and GaN, by 0.13 eV on average (10% of the gap), while HISS's and r²SCAN's failed it. HSE06's differences within a host missed by 0.14 eV, nearly their own mean size, its only three in oxides were about 0.4 eV too shallow, and no gate oxide or silicon nitride was checked."], "members": [{"member": "(+3/+2)", "note": "+2 is never the stable charge.", "HSE06": 0.46, "DD-r²SCAN": 0.42, "HISS": 0.65, "r²SCAN": 0.12}, {"member": "(+2/+1)", "note": "+2 is never the stable charge. Its own record has further notes. It's outside the gap in r²SCAN.", "HSE06": 0.1, "DD-r²SCAN": 0.1, "HISS": 0.38, "r²SCAN": -0.2}, {"member": "(+1/0)", "note": "0 is never the stable charge.", "HSE06": 1.22, "DD-r²SCAN": 1.18, "HISS": 1.47}, {"member": "(0/-1)", "note": "0 is never the stable charge. Its own record has further notes.", "HSE06": 0.95, "DD-r²SCAN": 0.96, "HISS": 1.19, "r²SCAN": 0.69}], "agreement": {"margin": 0.03, "all methods": {"on_each_pair's_order": {"agree": 6, "disagree": 0}}, "DD-r²SCAN against HSE06": {"on_each_member's_sign": {"agree": 4, "disagree": 0}, "on_each_pair's_order": {"agree": 6, "disagree": 0}, "mean_difference": -0.0175, "mean_absolute_difference_as_percent_of_the_mean_size": 3.3, "mean_absolute_difference_in_changes_between_members_as_percent_of_their_mean_size": 4.9}, "HISS against HSE06": {"on_each_member's_sign": {"agree": 4, "disagree": 0}, "on_each_pair's_order": {"agree": 6, "disagree": 0}, "mean_difference": 0.24, "mean_absolute_difference_as_percent_of_the_mean_size": 35.2, "mean_absolute_difference_in_changes_between_members_as_percent_of_their_mean_size": 7.3}, "r²SCAN against HSE06": {"on_each_pair's_order": {"disagree": 0}, "mean_difference": -0.3, "mean_absolute_difference_as_percent_of_the_mean_size": 59.6, "mean_absolute_difference_in_changes_between_members_as_percent_of_their_mean_size": 9.4}}}, {"quantity": "the mean of the two charges' relaxation energies, in eV", "methods_and_checks": ["DFT, in supercells of 120 to 224 sites, with the screened hybrid HSE06, r²SCAN with 1/ε∞ of exact exchange (DD-r²SCAN), the middle-range hybrid HISS and plain r²SCAN. Each has its own band edges and its own curves, along the line between the two charges' minima. A small v is a vacancy. These missed their lab check: 20 in HSE06, mostly in GaN, were too large by 0.17 eV on average (53% of their mean), as an offset and not a factor, though changes within a host were good to 28%."], "members": [{"member": "(+3/+2)", "note": "+2 is never the stable charge.", "HSE06": 0.5, "DD-r²SCAN": 0.49, "HISS": 0.49, "r²SCAN": 0.47}, {"member": "(+2/+1)", "note": "+2 is never the stable charge. Its own record has further notes. HSE06's, DD-r²SCAN's, HISS's and r²SCAN's rest on an extended curve.", "HSE06": 0.65, "DD-r²SCAN": 0.64}, {"member": "(+1/0)", "note": "0 is never the stable charge.", "DD-r²SCAN": 0.41, "HISS": 0.43}, {"member": "(0/-1)", "note": "0 is never the stable charge. Its own record has further notes.", "HSE06": 0.41, "HISS": 0.49, "r²SCAN": 0.35}]}, {"quantity": "the classical barrier to capturing an electron, in eV, where the level is in the gap and the curves give one under 2.5", "methods_and_checks": ["DFT, in supercells of 120 to 224 sites, with the screened hybrid HSE06, r²SCAN with 1/ε∞ of exact exchange (DD-r²SCAN), the middle-range hybrid HISS and plain r²SCAN. Each has its own band edges and its own curves, along the line between the two charges' minima. A small v is a vacancy. These missed their lab check: half of 16 in HSE06 were 0.12 to 2.3 eV where the measured activation energy is under 0.09, so a high one doesn't show that the real capture is slow."], "members": [{"member": "(+3/+2)", "note": "+2 is never the stable charge. HSE06's rests on an extended curve."}, {"member": "(+2/+1)", "note": "+2 is never the stable charge. Its own record has further notes."}, {"member": "(+1/0)", "note": "0 is never the stable charge.", "HSE06": 0.05, "DD-r²SCAN": 0.02, "HISS": 0.02}, {"member": "(0/-1)", "note": "0 is never the stable charge. Its own record has further notes.", "HSE06": 0.0, "DD-r²SCAN": 0.0, "HISS": 0.0, "r²SCAN": 0.0}]}, {"quantity": "the classical barrier to capturing a hole, in eV, where the level is in the gap and the curves give one under 2.5", "methods_and_checks": ["DFT, in supercells of 120 to 224 sites, with the screened hybrid HSE06, r²SCAN with 1/ε∞ of exact exchange (DD-r²SCAN), the middle-range hybrid HISS and plain r²SCAN. Each has its own band edges and its own curves, along the line between the two charges' minima. A small v is a vacancy. These missed their lab check: half of 16 in HSE06 were 0.12 to 2.3 eV where the measured activation energy is under 0.09, so a high one doesn't show that the real capture is slow."], "members": [{"member": "(+3/+2)", "note": "+2 is never the stable charge.", "HSE06": 0.0, "DD-r²SCAN": 0.01, "HISS": 0.01, "r²SCAN": 0.07}, {"member": "(+2/+1)", "note": "+2 is never the stable charge. Its own record has further notes.", "HISS": 0.06}, {"member": "(+1/0)", "note": "0 is never the stable charge. HSE06's and DD-r²SCAN's rest on an extended curve."}, {"member": "(0/-1)", "note": "0 is never the stable charge. Its own record has further notes. HSE06's is 0.4 to 0.6, by where the extension begins. DD-r²SCAN's, HISS's and r²SCAN's rest on an extended curve. In HSE06 the range of the hole's barrier includes an extension from a point at which two orbitals seem to mix, which tends to be too high."}]}]}